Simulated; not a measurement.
{"formula": "BaGeS3", "space_group": "P2_1/c", "property": "electronic permittivity and Born charges", "method": {"name": "HSE06 perturbation theory, with the ions held, on the structure from r²SCAN+rVV10", "program": "dft", "known_error": "In our tests of HSE06 on 19 crystals without moments, the electronic permittivity was typically 2% from the measured one, and at worst 35% too low."}, "notes": ["The indices and the reflectance, at normal incidence, hold well below the gap and above the vibrations, and the polarisability is by Clausius and Mossotti's relation. A single permittivity is a mean over directions, and the single index and the reflectance follow from the mean electronic permittivity. The principal indices are listed lowest first, and the birefringence is their spread.", "Tensors have x along a and y in the plane of a and b, and a Born tensor is that of the atom at its site's listed position, with a row for each direction of the field. An element's sites are numbered in the structure's order.", "The structure's stability wasn't tested in HSE06.", "The remaining notes are on the crystal's structure and ground state.", "The gap in r²SCAN+rVV10 is typically 20 to 30% too narrow, by our tests."], "caution": "Some of these results are doubtful; see the notes after them.", "values": {"electronic_permittivity": 4.78, "refractive_index": 2.19, "principal_refractive_indices": [2.094, 2.2, 2.262], "birefringence": 0.167, "reflectance_below_the_gap": 0.139, "electronic_polarisability_Å3_per_formula_unit": 17.6, "electronic_permittivity_tensor": [[4.53, 0, -0.29], [0, 4.84, 0], [-0.29, 0, 4.97]], "born_charges_e": [{"site": "Ba1", "mean": 2.77, "tensor": [[2.9, 0.04, -0.32], [-0.05, 2.81, 0.13], [-0.23, 0.05, 2.61]]}, {"site": "Ba2", "mean": 2.78, "tensor": [[2.45, -0.01, 0.11], [-0.06, 2.82, 0.19], [0.03, 0.01, 3.06]]}, {"site": "Ge1", "mean": 2.76, "tensor": [[2.77, 0.32, -0.29], [-0.46, 3.06, -0.41], [-0.34, 0.36, 2.45]]}, {"site": "Ge2", "mean": 2.77, "tensor": [[2.27, -0.44, 0.05], [0.62, 3.07, 0.08], [0.1, -0.01, 2.96]]}, {"site": "S1", "mean": -1.73, "tensor": [[-1.44, 0.42, -0.15], [0.46, -2.19, 0.47], [-0.26, 0.48, -1.56]]}, {"site": "S2", "mean": -1.85, "tensor": [[-1.71, 0.03, 0.14], [0.17, -1.91, -0.08], [0.36, -0.19, -1.94]]}, {"site": "S3", "mean": -1.95, "tensor": [[-2.19, -0.26, 0.28], [-0.12, -1.77, 0.12], [0.32, 0.02, -1.89]]}, {"site": "S4", "mean": -1.96, "tensor": [[-1.73, 0.17, -0.06], [0, -1.78, 0.2], [-0.11, 0.23, -2.37]]}, {"site": "S5", "mean": -1.85, "tensor": [[-1.6, 0.15, 0.27], [-0.02, -1.92, -0.17], [0.06, -0.17, -2.04]]}, {"site": "S6", "mean": -1.73, "tensor": [[-1.7, -0.62, -0.04], [-0.62, -2.19, -0.06], [0.08, -0.03, -1.29]]}]}, "structure": {"cell": {"a": 15.248, "b": 5.764, "c": 13.397, "beta": 115.77}, "sites": [["Ba", "4e", 0.1365, 0.241, 0.106], ["Ba", "4e", 0.363, 0.7472, 0.4696], ["Ge", "4e", 0.0751, 0.6547, 0.3064], ["Ge", "4e", 0.4253, 0.1572, 0.7328], ["S", "4e", 0.0773, 0.2413, 0.8154], ["S", "4e", 0.1026, 0.7495, 0.4746], ["S", "4e", 0.1793, 0.7389, 0.2418], ["S", "4e", 0.3219, 0.2436, 0.5651], ["S", "4e", 0.3984, 0.2503, 0.8744], ["S", "4e", 0.4222, 0.7388, 0.2378]], "relaxed_in": "r²SCAN+rVV10", "starting_structure": "a calculated one from the Materials Project"}, "ground_state": {"method": "r²SCAN+rVV10", "program": "dft", "energy_above_hull_meV_per_atom": 0, "magnetic_order": "none"}, "notes_on_the_results": {"notes": ["Those differ slightly, which adds to the error of any difference between the runs, and can by itself fail a check.", "The field's k-mesh was a little too coarse. So HSE06's response is corrected by two thirds of the change that r²SCAN shows from that mesh to a converged one, since HSE06's electronic permittivity changed by about that share in our tests. Uncorrected, the mean electronic permittivity is 4.74."]}, "run_times": {"this_property": ["HSE06 single point (40 atoms, 9 k-points): 33 s on 16 vCPUs (AMD EPYC).", "HSE06 DFPT permittivity and Born charges with their ground state (40 atoms, 9 k-points): 6.3 h on 32 vCPUs (Intel Xeon).", "r²SCAN DFPT permittivity and Born charges with their ground state (40 atoms, 9 k-points): 5.8 min on 16 vCPUs (AMD EPYC).", "r²SCAN DFPT permittivity and Born charges with their ground state (40 atoms, 18 k-points, further k-points of its own for the field's response): 3.0 min on 16 vCPUs (Intel Xeon).", "Together these used 203 vCPU-hours."]}}